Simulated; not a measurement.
{"material": "amorphous Pr₀.₆Zr₀.₄O₁.₀₃N₀.₄₄ on 4H-SiC", "family": "amorphous insulators on GaN and silicon carbide", "design": {"channel": "4H-SiC", "host": "Pr", "guest": "Zr", "share": 0.4, "nitrogen": 0.3}, "what": "band alignment of amorphous Pr₀.₆Zr₀.₄O₁.₀₃N₀.₄₄ on 4H-SiC(0001)", "method": "The line-up is the mean of 10 stacks in r²SCAN, and the insulator's edges are the median of 6 vibrating cells in dielectric-dependent PBE0. All were quenched with the learned potential PET-MAD. The channel's edges are HSE06's, with spin–orbit coupling. The code is our DFT code, but for the channel's lattice and spin–orbit shift and the permittivity, which are VASP's. The interfaces are abrupt, with no interlayer. A stack has a gap if r²SCAN gives it over 0.3 eV at its one k-point. The others are averaged in, and the barriers are unsound if they are the majority. The optical permittivity is from r²SCAN in VASP.", "check_against_measurements": {"summary": "Barriers for holes were compared with 18 photoemission values from three groups, mostly of simple oxides on GaN. A change of insulator within one group's values was 0.63 eV off, against 1.03 eV for predicting no change, but among the metal oxides alone it was hardly better than predicting no change. Barriers for electrons failed the same check (1.6 eV off, no better than no change), and oxynitrides, the interface's own dipole and the other properties are unchecked.", "properties": {"barrier for holes": {"bar": "missed, with an error in a change of 0.63 eV, where 0.5 was allowed and predicting no change gives 1.03", "least_change_taken_as_resolved": "0.65 eV"}}, "failed": {"barrier for electrons": "an error in a change of 1.63 eV, against a bar of 0.50 and 1.60 for predicting no change"}}, "known_limit": "Against 12 measured cases on GaN and SiC, ten of this method's conduction edges were within about 0.8 eV, as often high as low. MgO's was about 3 eV too low, and that of an oxide of Al and Ti 1.5 eV too high. So a change in the barrier for electrons between insulators was no better than predicting none. Where our DFT code holds a lanthanide's 4f shell in the core, it uses pslibrary's PAW files with an added f projector. That projector was set by agreement with VASP, so a repeat in VASP isn't wholly independent.", "caveats": ["The learned potential treated Pr as La. DFT has Pr with its 4f shell in the core, so the edges leave out any 4f levels.", "By our own rule, a cell is partly crystallised if its cations' strongest Bragg peak is over half a perfect crystal's. Glassy ones have 0.15 to 0.4 of it, and some lie between.", "The hybrid's gaps of these glasses can miss those of real films by about 2 eV either way. Silica's is 9.9 eV against a measured 8.9 (Afanas'ev and Stesmans, 2000), and MgO's barriers on GaN are 2.3 eV for holes and 0.1 for electrons, against a measured 1.2 and 2.8 (Supardan and colleagues, 2019)."], "percent_of_stacks_with_a_gap": 100.0, "channel_gap_ev": 3.137, "values": {"electron_barrier_ev": -0.152, "hole_barrier_ev": 0.736, "insulator_gap_ev": 3.72, "density_g_cm3": 5.93, "optical_permittivity": 5.136}, "standard_errors_of_sampling": {"electron_barrier_ev": 0.135, "hole_barrier_ev": 0.117, "insulator_gap_ev": 0.072, "density_g_cm3": 0.048, "optical_permittivity": 0.034}, "partly_crystallised_but_counted_with_the_rest": {"stacks": "1 of 10", "cells_of_the_glass": "0 of 6"}, "definitions": "The barrier for holes is the channel's valence edge less the insulator's, and that for electrons is the insulator's conduction edge less the channel's. By our own rule, the glass's valence edge passes over one filled level for every 20 anions, which in oxides usually puts it 0.2 to 0.7 eV under the highest, and with nitrogen can put it further. Its conduction edge passes over up to as many empty levels that are spread over fewer than ten atoms.", "run_times": ["r²SCAN and HSE06 on the channel's crystal in our DFT code (8 atoms): 8 s on 16 vCPUs (Intel Xeon).", "melt, quench and vibrations of the glass with PET-MAD, 6 runs (99 atoms): 1,447 to 1,537 s each on 4 vCPUs (AMD EPYC).", "r²SCAN relaxation of the glass in our DFT code, 6 runs (99 atoms): 322 to 1,583 s each on 16 vCPUs (Intel Xeon).", "levels of the glass in our DFT code, once with HSE06 and twice with dielectric-dependent PBE0, 6 runs (99 atoms): 261 to 982 s each on 16 vCPUs (AMD EPYC, Intel Xeon).", "melt and quench of the insulator on the channel with PET-MAD, 10 runs (270 atoms): 1,087 to 1,876 s each on 16 vCPUs (AMD EPYC).", "r²SCAN relaxation of the stack in our DFT code, 10 runs (366 atoms): 332 to 1,128 s each on 16 vCPUs (AMD EPYC, Intel Xeon)."]}